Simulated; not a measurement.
{"formula": "TaMo2Cr", "space_group": "F-43m", "property": "relaxed structure and formation energy", "method": {"name": "r²SCAN", "program": "dft", "known_error": "On magnetic metals in our tests, it missed measured formation enthalpies by 0.08 eV per atom and volumes by 2% on average. Its competing phases and elements may have used any of our builds. Put on one zero, their energies agreed within 0.13 meV per atom in nine of ten, but about one magnetic run in fifty ended in another state."}, "notes": ["A learned potential took the relaxation's first steps, and DFT finished it. No distortion of lower symmetry was looked for, except any that an order of spins or orbitals brings, so the crystal may be unstable against one.", "The hull is built from a list of measured and predicted phases of these elements, in the same method. Most of those were relaxed by a learned potential and then loosely by DFT, which in a few left the potential's cell as it was.", "In our tests the cohesive energies of 22 transition metals missed by 0.4 eV per atom on average, and a compound carries its elements' errors in proportion.", "The states at the Fermi level are averaged over about 0.1 eV.", "A label such as Mo1 counts that element's sites, in the structure's order.", "The formation energy is relative to bcc Ta, bcc Mo and antiferromagnetic bcc Cr.", "Our list of phases has no other structure of this formula, so none was compared.", "r²SCAN puts the magnetic metals Cr, Fe and Co too low in energy beside many of their compounds, so one that has been made can seem unstable, most of all where that element is among its competing phases. In our tests, the formation energies of CoSb, Co₂P, Zr₂Co, HfCo₂, FeGe, FeSi and Cr₃Si lay about 0.1 to 0.2 eV per atom above measured ones, but those of Pt's alloys with Cr or Fe (CrPt₃, FePt, FePt₃ and Fe₃Pt) lay about as far below."], "caution": "Some of these results are doubtful; see the notes after them.", "values": {"formation_energy_eV_per_atom": 0.032, "energy_above_hull_meV_per_atom": 169, "cohesive_energy_eV_per_atom": 5.64, "band_gap_eV": 0.0, "states_at_fermi_level_per_eV_per_atom": 0.59, "unenhanced_sommerfeld_coefficient_mJ_per_K2_per_mol_of_atoms": 1.4, "density_g_per_cm3": 11.65, "volume_Å3_per_atom": 15.14, "magnetic_order": "ferromagnetic", "kind_of_order_is_decided_in_this_method": false, "net_moment_μB_per_formula_unit": 0.2, "dimensions_of_bonding": 3, "is_polar": false, "nearest_neighbours_Å": {"Mo–Mo": 2.7, "Ta–Cr": 2.7, "Ta–Mo": 2.7}, "neighbours": {"Ta": "10 Mo (4 at 2.70 and 6 at 3.12 Å) and 4 Cr at 2.70 Å", "Mo1": "4 Mo at 2.70 Å, 4 Cr at 2.70 Å and 6 Ta at 3.12 Å", "Mo2": "4 Mo at 2.70 Å, 4 Ta at 2.70 Å and 6 Cr at 3.12 Å", "Cr": "4 Ta at 2.70 Å and 10 Mo (4 at 2.70 and 6 at 3.12 Å)"}, "lowest_mixture_of_other_formulas": [{"formula": "TaMo2", "space_group": "I4/mmm", "share_of_atoms": 0.75, "formation_energy_eV_per_atom": -0.182, "structure_is_from": "OQMD"}, {"formula": "Cr", "share_of_atoms": 0.25}], "energy_above_that_mixture_meV_per_atom": 169}, "structure": {"cell": {"a": 6.234}, "sites": [["Ta", "4a", 0, 0, 0], ["Mo", "4b", 0.5, 0.5, 0.5], ["Mo", "4c", 0.25, 0.25, 0.25], ["Cr", "4d", 0.75, 0.75, 0.75]], "relaxed_in": "r²SCAN", "before_relaxation": {"source": "a calculated one from the Open Quantum Materials Database", "space_group": "F-43m", "cell": {"a": 6.254}, "sites": [["Ta", "4a", 0, 0, 0], ["Mo", "4b", 0.5, 0.5, 0.5], ["Mo", "4c", 0.25, 0.25, 0.25], ["Cr", "4d", 0.75, 0.75, 0.75]]}}, "notes_on_the_results": {"notes": ["The magnetic order is undecided, since the lowest states are too close to rank with confidence. DFT often gives a metal weak moments that the real one lacks, so this one's may not be real.", "Its bands and formation energy have no values with spin–orbit coupling, since the further runs for that didn't find the crystal's magnetic state again. Those runs have no gap, with the coupling or without it."]}, "run_times": {"relaxation_and_ground_state": ["The learned potential PET-OMat, first guess at the structure, which DFT may not use (4 atoms): 6 s on 4 vCPUs (AMD EPYC).", "r²SCAN single point, 6 runs: from 5 s (4 atoms, 5×5×5 k-mesh, spin-polarised) to 42 s (8 atoms, 256 k-points, spin-polarised, light settings) on 4 vCPUs, summing to 96 s.", "r²SCAN single point, 2 runs (8 atoms, 2,048 k-points, spin-polarised): 38 to 58 s each on 16 vCPUs (AMD EPYC).", "r²SCAN relaxation, 5 runs (4 atoms): from 9 s (9×9×9 k-mesh, 3 steps) to 30 s (8×8×8 k-mesh, spin-polarised, 6 steps) on 4 vCPUs, summing to 83 s.", "r²SCAN relaxation, 7 runs (spin-polarised): from 12 s (8 atoms, 256 k-points, 7 steps) to 17 s (4 atoms, 16×16×16 k-mesh, 4 steps) on 16 vCPUs (AMD EPYC), summing to 1.7 min.", "r²SCAN single point, 3 runs (spin-polarised, light settings): from 17 s (4 atoms, 8×8×8 k-mesh) to 3.9 min (16 atoms, 128 k-points) on 4 vCPUs, summing to 5.0 min.", "r²SCAN single point with band energies (4 atoms, 15×15×15 k-mesh, bands at 132 k-points, spin-polarised): 23 s on 4 vCPUs (AMD EPYC).", "r²SCAN single point with density of states, 2 runs (4 atoms, 13×13×13 k-mesh, spin-polarised): 16 to 21 s each on 4 vCPUs.", "r²SCAN+SOC single point with density of states (4 atoms, 13×13×13 k-mesh): 35 s on 16 vCPUs (AMD EPYC).", "Together these used 98 vCPU-minutes."]}}